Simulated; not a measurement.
{"formula": "RbCeSi2O6", "space_group": "C2/c", "property": "relaxed structure and formation energy", "method": {"name": "r²SCAN+U (U = 1 eV on Ce)", "program": "dft", "known_error": "On oxides and halides of Ce and uranium in our tests, it missed measured formation enthalpies by 0.04 eV per atom on average."}, "notes": ["A learned potential took the relaxation's first steps, and DFT finished it. No distortion of lower symmetry was looked for, except any that an order of spins or orbitals brings, so the crystal may be unstable against one.", "The hull is built from a list of measured and predicted phases of these elements, in the same method. Most of those were relaxed by a learned potential and then loosely by DFT, which in a few left the potential's cell as it was.", "The energies of the metals with a U, and of O₂, F₂ and Cl₂, each have a shift that is fitted to measured formation enthalpies.", "A label such as O1 counts that element's sites, in the structure's order.", "The formation energy is relative to bcc Rb, Ce's fitted energy, diamond Si and O₂'s fitted energy.", "Our list of phases has no other structure of this formula, so none was compared.", "The electrons with a U may settle in several states, and this is the lowest that a search found in this cell. The moment on Ce is the spin alone, without the orbital moment, which opposes the spin and is usually larger.", "In our tests on UO₂, CeO₂ and CeF₃, the gap in r²SCAN+U was about 1 to 3 eV too narrow (against the measured gaps in Chen and Kaltsoyannis, J. Phys. Chem. C 126, 11426, 2022; Lukens et al., Chemical Science, 2023; and Itoh et al., Journal of Luminescence, 2009).", "r²SCAN+U can choose the wrong magnetic order, or give one to a crystal that really has none."], "caution": "Some of these results are doubtful; see the notes after them.", "values": {"formation_energy_eV_per_atom": -3.186, "energy_above_hull_meV_per_atom": 41, "band_gap_eV": 2.07, "gap_is_direct": false, "least_direct_gap_eV": 2.09, "density_g_per_cm3": 4.34, "volume_Å3_per_atom": 14.47, "magnetic_order": "ferromagnetic", "kind_of_order_is_decided_in_this_method": false, "net_moment_μB_per_formula_unit": 1.0, "dimensions_of_bonding": 3, "is_polar": false, "nearest_neighbours_Å": {"Si–O": 1.6, "Ce–O": 2.31, "Rb–O": 2.85}, "neighbours": {"Rb": "10 O (8 at 2.85 to 3.01 and 2 at 3.39 Å) [2 more O at 3.83 Å]", "Ce": "6 O (2 at 2.31, 2 at 2.42 and 2 at 2.51 Å) [CeO₆ octahedron, angles 69 to 114°]", "Si": "4 O (1 at 1.60, 1 at 1.62 and 2 at 1.67 Å) [SiO₄ tetrahedron, angles 107 to 119°]", "O1": "1 Si at 1.62 Å, 2 Ce at 2.42 and 2.51 Å and 1 Rb at 3.01 Å", "O2": "1 Si at 1.60 Å, 1 Ce at 2.31 Å and 2 Rb at 2.91 and 3.39 Å", "O3": "2 Si at 1.67 Å (143° apart) and 2 Rb at 2.85 and 2.86 Å"}, "shortest_distances_of_other_pairs_Å": {"Si–Si": 3.16, "Rb–Ce": 3.43, "Rb–Si": 3.49, "Ce–Si": 3.54, "Ce–Ce": 3.71}, "lowest_mixture_of_other_formulas": [{"formula": "Ce2Si2O7", "space_group": "P4_1", "share_of_atoms": 0.55, "formation_energy_eV_per_atom": -3.567}, {"formula": "Rb2Si2O5", "space_group": "P2_1/c", "share_of_atoms": 0.45, "formation_energy_eV_per_atom": -2.811, "structure_is_by_analogy": true}], "energy_above_that_mixture_meV_per_atom": 41}, "structure": {"cell": {"a": 10.494, "b": 10.412, "c": 5.364, "beta": 99.14}, "sites": [["Rb", "4e", 0, 0.1707, 0.25], ["Ce", "4e", 0, 0.6234, 0.25], ["Si", "8f", 0.2223, 0.0804, 0.7875], ["O", "8f", 0.1213, 0.4248, 0.161], ["O", "8f", 0.1523, 0.2169, 0.7442], ["O", "8f", 0.1721, 0.0081, 0.0314]], "relaxed_in": "r²SCAN+U (U = 1 eV on Ce)", "before_relaxation": {"source": "a calculated one from the Alexandria database", "space_group": "C2/c", "cell": {"a": 10.62, "b": 10.414, "c": 5.453, "beta": 99.87}, "sites": [["Rb", "4e", 0, 0.1703, 0.25], ["Ce", "4e", 0, 0.6225, 0.25], ["Si", "8f", 0.2224, 0.0804, 0.7895], ["O", "8f", 0.121, 0.4253, 0.1556], ["O", "8f", 0.1509, 0.2175, 0.744], ["O", "8f", 0.1726, 0.0083, 0.0323]]}}, "notes_on_the_results": {"notes": ["The lowest orders that were compared lie within 1 meV per magnetic atom of each other, so in this method the crystal would order only below about 10 K, if at all, unless other pairs of spins couple more strongly.", "Through its 6 O, Ce shares edges with 2 Ce, and corners with 6 Si. Through its 4 O, Si shares corners with 3 Ce and 2 Si (Si–O–Si 143°). That count leaves out Rb.", "The magnetic order is undecided, since the lowest states are too close to rank with confidence.", "Occupations of the f shells' natural orbitals, out of 1 for each spin, with U = 1 eV on Ce: Ce, majority 1.00, 0.04, 0.03 × 2, 0.01 × 3 and minority 0.03, 0.02 × 2, 0.01 × 3, 0.00.", "The band gap is indirect, from the zone-boundary point k = (0, 1, 0) to a point near k = (0.23, 0.02, 0.36). Both edges of the gap belong to the majority spin. The least direct gap within one spin lies at a point near k = (0.36, 0.01, 0.27). Here k is in the reciprocal axes of the conventional cell."]}, "run_times": {"relaxation_and_ground_state": ["The learned potential PET-MAD, first guess at the structure, which DFT may not use (20 atoms): 16 s on 4 vCPUs (AMD EPYC).", "r²SCAN+U single point, 9 runs (20 atoms): from 19 s (24 k-points, light settings) to 63 s (30 k-points, spin-polarised) on 4 vCPUs (Intel Xeon), summing to 5.3 min.", "r²SCAN+U single point, 12 runs (spin-polarised): from 9 s (40 atoms, 12 k-points, light settings) to 60 s (40 atoms, 80 k-points) on 16 vCPUs, summing to 5.3 min.", "r²SCAN+U search for the lowest filling of the orbitals, 2 runs (20 atoms, 12 k-points, spin-polarised, light settings): 24 to 25 s each on 4 vCPUs (Intel Xeon).", "r²SCAN+U relaxation (20 atoms, 30 k-points, spin-polarised, 8 steps): 38 s on 16 vCPUs (AMD EPYC).", "r²SCAN+U single point with band energies, 2 runs (20 atoms, 160 k-points, spin-polarised): 50 s (bands at 49 k-points) and 81 s (bands at 92 k-points) on 16 vCPUs (Intel Xeon).", "Together these used 2.6 vCPU-hours."]}}